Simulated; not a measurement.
{"subject": "Segregation of Ru to the coincidence interface of Ir(111) with β-Si3N4(0001)", "series": ["Guests at the coincidence interface of Ir(111) with β-Si3N4(0001), in which the guest changes", "Ru at the interfaces of Ir (fcc), in which the other material or the faces that meet changes"], "method": "Plane-wave PAW r²SCAN, at a cutoff of 570 eV, with no spin–orbit coupling, zero-point energy or entropy. The periodic cell has 293 sites and one guest for every 1.60 nm² of the interface, 13.6 Å from its images. Its size is fixed, and its second interface, whose atoms are held, is 10.9 Å away across the Ir. The learned potential PET-MAD proposed forms at the interface from 65 starts. r²SCAN relaxed 18 of those forms, mostly the likeliest to be lowest. The perfect crystal, in a cell of 108 sites, was searched likewise. The starts had the guest both on sites and in holes, and an atom that it replaces goes to the perfect crystal. One of the forms at the interface came instead from our search for this guest's hops. A guest beside a vacancy wasn't tried, and a large one may lie lower there. Nor was it tried on the sites of the Si3N4 or inside that, where it may lie lower. Relaxations ran to 0.015 eV/Å, looser than the program's default, on 2 k-points with a Gaussian smearing of 0.25 eV. Each energy is a single point on 16 k-points, at a smearing of 0.15 eV, with a search for lower electronic states, extrapolated to no smearing. In those the program solves a few k-points and interpolates to the rest, which isn't its default, and the search's trials take a coarser mesh. The other cells' meshes are about as dense. The other methods are such single points on r²SCAN's lowest structures, scaled to their own volume of Ir: PBEsol (480 eV, lengths × 0.9959) and RPBE (480 eV, lengths × 1.011). Neighbours are an element's atoms up to 1.25 times as far as its nearest. A segregation energy is a form's energy less that of the guest's lowest form in the perfect crystal, so a negative one means that the interface binds it. Whether the guest would dissolve or precipitate isn't tested.", "known_errors": "In our tests on 6 cases at interfaces, twice the area moved the lowest segregation energy by 0.04 eV on average (8% of the mean size, and at most 0.11 eV), and the change in the work of separation by 0.07 eV on average (8% of the mean size, and at most 0.18 eV). Harder searches on other potentials found a form over 0.05 eV lower, in the bulk or at the interface, in none of 20 random cases, and on the faces in 4 of 20. None of those tests had a compound wire or SiO2. ", "lab_check": "Too few measurements could be compared to pass or fail our segregation energies at interfaces. Against the only one, a loosely measured enthalpy at Al's interface with Al₂O₃, r²SCAN bound the guest too weakly, by 57% of the measured size.", "clean_interface": {"method": "r²SCAN", "surface_cells_of_wire_and_partner": [25, 3], "angle_between_their_shortest_lattice_vectors_deg": 30.0, "wire_strain_percent": 0, "partner_principal_strains_percent": [3.2, 3.2], "wire_thickness_A": 10.9, "partner_thickness_A": 12.0, "wire_atoms_in_a_full_layer": 25, "wire_atoms_added_at_the_interface": 0, "wires_outer_layers": [{"atoms": 25, "spacing_from_the_partners_first_layer_A": 2.03}], "pairs_across_the_interface": {"Ir-N": {"shortest_A": 2.04, "within_2.54_A": {"pairs_per_nm2": 9.4, "mean_A": 2.15}}, "Ir-Si": {"shortest_A": 2.26, "within_3.02_A": {"pairs_per_nm2": 13.7, "mean_A": 2.55}}}, "work_of_separation_J_m2": 2.36, "work_of_parting_one_layer_within_the_wire_J_m2": 4.24, "found_by": "learned potentials' searches over translations and the number of the wire's atoms, with the lowest forms relaxed in r²SCAN. The orientation and termination were chosen, and the interface was kept sharp."}, "in_the_perfect_crystal": [{"form": "in place of Ir", "r²SCAN": {"site_without_the_guest": {"neighbours": "12 Ir at a mean 2.72 Å", "Voronoi_volume_A3": 14.2}, "guest_to_neighbours_A": {"Ir": [2.71, 2.71, 2.71, 2.71, 2.71, 2.71, 2.71, 2.71, 2.71, 2.71, 2.71, 2.71]}, "guest_Voronoi_volume_A3": 14.0, "largest_move_of_the_host_A": 0.01, "guest_Bader_charge_e": 0.38, "guest_Hirshfeld_moment_muB": 0.0}, "PBEsol": {"guest_Hirshfeld_moment_muB": 0.0}, "RPBE": {"guest_Hirshfeld_moment_muB": 0.0}}], "at_the_interface": [{"form": "in place of Ir, 1.1 Å from the plane", "such_places_per_nm2": 0.62, "r²SCAN": {"site_without_the_guest": {"neighbours": "1 N at a mean 2.25 Å, 2 Si at a mean 2.62 Å and 9 Ir at a mean 2.73 Å", "Voronoi_volume_A3": 13.7}, "guest_to_neighbours_A": {"N": [2.07], "Ir": [2.56, 2.59, 2.6, 2.64, 2.64, 2.66, 2.68, 2.72, 2.96], "Si": [2.67, 2.76]}, "guest_Voronoi_volume_A3": 12.9, "largest_move_of_the_host_A": 1.16, "guest_Bader_charge_e": 0.46, "guest_Hirshfeld_moment_muB": 0.0}, "PBEsol": {"guest_Hirshfeld_moment_muB": 0.0}, "RPBE": {"guest_Hirshfeld_moment_muB": 0.0}}, {"form": "in place of Ir, 3.3 Å from the plane", "such_places_per_nm2": 0.62, "r²SCAN": {"site_without_the_guest": {"neighbours": "12 Ir at a mean 2.71 Å", "Voronoi_volume_A3": 14.1}, "guest_to_neighbours_A": {"Ir": [2.64, 2.65, 2.65, 2.69, 2.69, 2.7, 2.71, 2.72, 2.72, 2.72, 2.73, 2.75]}, "guest_Voronoi_volume_A3": 13.9, "largest_move_of_the_host_A": 0.03, "guest_Bader_charge_e": 0.42, "guest_Hirshfeld_moment_muB": 0.0, "segregation_energy_eV": -0.07}}, {"form": "in place of Ir, 3.2 Å from the plane", "such_places_per_nm2": 0.62, "r²SCAN": {"site_without_the_guest": {"neighbours": "12 Ir at a mean 2.72 Å", "Voronoi_volume_A3": 14.3}, "guest_to_neighbours_A": {"Ir": [2.68, 2.68, 2.69, 2.7, 2.7, 2.71, 2.71, 2.72, 2.73, 2.73, 2.74, 2.75]}, "guest_Voronoi_volume_A3": 14.1, "largest_move_of_the_host_A": 0.03, "guest_Bader_charge_e": 0.42, "guest_Hirshfeld_moment_muB": 0.0, "segregation_energy_eV": -0.06}}, {"form": "in place of Ir, 3.3 Å from the plane", "such_places_per_nm2": 0.62, "r²SCAN": {"site_without_the_guest": {"neighbours": "12 Ir at a mean 2.71 Å", "Voronoi_volume_A3": 14.1}, "guest_to_neighbours_A": {"Ir": [2.58, 2.65, 2.67, 2.68, 2.69, 2.69, 2.7, 2.71, 2.71, 2.72, 2.81, 2.81]}, "guest_Voronoi_volume_A3": 13.9, "largest_move_of_the_host_A": 0.03, "guest_Bader_charge_e": 0.4, "guest_Hirshfeld_moment_muB": 0.0, "segregation_energy_eV": -0.05}}, {"form": "in place of Ir, 1.1 Å from the plane", "such_places_per_nm2": 0.62, "r²SCAN": {"site_without_the_guest": {"neighbours": "1 N at a mean 2.16 Å, 3 Si at a mean 2.82 Å and 9 Ir at a mean 2.73 Å", "Voronoi_volume_A3": 13.6}, "guest_to_neighbours_A": {"N": [2.17], "Ir": [2.6, 2.61, 2.66, 2.7, 2.72, 2.74, 2.76, 2.78, 2.85], "Si": [2.62, 2.81, 3.05]}, "guest_Voronoi_volume_A3": 13.4, "largest_move_of_the_host_A": 0.02, "guest_Bader_charge_e": 0.42, "guest_Hirshfeld_moment_muB": 0.0, "segregation_energy_eV": -0.04}}, {"form": "in place of Ir, 1.1 Å from the plane", "such_places_per_nm2": 0.62, "r²SCAN": {"site_without_the_guest": {"neighbours": "1 N at a mean 2.04 Å and 9 Ir at a mean 2.70 Å", "Voronoi_volume_A3": 14.3}, "guest_to_neighbours_A": {"N": [2.02], "Ir": [2.63, 2.64, 2.65, 2.65, 2.66, 2.67, 2.73, 2.74, 2.76]}, "guest_Voronoi_volume_A3": 14.0, "largest_move_of_the_host_A": 0.03, "guest_Bader_charge_e": 0.5, "guest_Hirshfeld_moment_muB": 0.0, "segregation_energy_eV": -0.04}}, {"form": "in place of Ir, 1.1 Å from the plane (the roomiest site)", "such_places_per_nm2": 0.62, "r²SCAN": {"site_without_the_guest": {"neighbours": "9 Ir at a mean 2.67 Å, 3 N at a mean 3.32 Å and 2 Si at a mean 3.48 Å", "Voronoi_volume_A3": 16.7}, "guest_to_neighbours_A": {"Ir": [2.59, 2.62, 2.62, 2.64, 2.64, 2.66, 2.67, 2.72, 2.77], "N": [3.07, 3.4, 3.45], "Si": [3.37, 3.57]}, "guest_Voronoi_volume_A3": 16.4, "largest_move_of_the_host_A": 0.05, "guest_Bader_charge_e": 0.37, "guest_Hirshfeld_moment_muB": 0.0, "segregation_energy_eV": 0.12}}, {"form": "in place of Ir, 1.3 Å from the plane (the tightest site)", "such_places_per_nm2": 0.62, "r²SCAN": {"site_without_the_guest": {"neighbours": "1 Si at a mean 2.26 Å, 9 Ir at a mean 2.67 Å and 2 N at a mean 2.92 Å", "Voronoi_volume_A3": 13.4}, "guest_to_neighbours_A": {"Si": [2.28], "Ir": [2.51, 2.56, 2.6, 2.64, 2.65, 2.67, 2.68, 2.73, 2.84], "N": [2.89, 2.93]}, "guest_Voronoi_volume_A3": 13.2, "largest_move_of_the_host_A": 0.06, "guest_Bader_charge_e": -0.1, "guest_Hirshfeld_moment_muB": 0.0, "segregation_energy_eV": 0.36}}], "cohesion": {"method": "The cell is parted between its two materials by 13 Å of vacuum, with a dipole correction, and relaxed. The change in the work of separation is the guest's energy on the faces less that in its lowest form at the interface (Rice and Wang's measure), so a positive one strengthens it and a negative one embrittles it. This is ideal brittle parting, with no plasticity, and it matters only as far as the guest gathers there. r²SCAN relaxed 3 of the potential's forms on the faces. The two materials stay joined at the cell's second interface.", "lab_check": "This sort missed its lab check, of the sign of a guest's effect on adhesion. With the guest in the lowest form that counted on either face, r²SCAN (in some cases r²SCAN+rVV10) had the right sign in 12 of 13 cases where it lowers a measured adhesion, and in 6 of 11 where it raises one (3 of 11 before we found values on oxides' faces unsound, and stopped counting them). With the guest kept on the wire's face those were 9 of 13 and 9 of 11. Most of the measurements are loose, and a bare face can be far more reactive than a real one.", "doubts": ["Some of these results are doubtful; see the notes after them."], "with_the_guest_on_the_face_of_the_wire": {"form": "in place of Ir, 2.2 Å beneath the outermost plane of the face of Ir", "r²SCAN": {"site_without_the_guest": {"neighbours": "12 Ir at a mean 2.71 Å", "Voronoi_volume_A3": 14.0}, "guest_to_neighbours_A": {"Ir": [2.65, 2.65, 2.66, 2.7, 2.7, 2.7, 2.7, 2.71, 2.71, 2.71, 2.71, 2.71]}, "guest_Voronoi_volume_A3": 13.8, "largest_move_of_the_host_A": 0.02, "guest_Bader_charge_e": 0.43, "guest_Hirshfeld_moment_muB": 0.0, "change_in_work_function_eV": -0.01, "segregation_energy_eV": -0.1}, "PBEsol": {"guest_Hirshfeld_moment_muB": 0.0}, "RPBE": {"guest_Hirshfeld_moment_muB": 0.0}}, "with_the_guest_on_the_face_of_the_other_material": {"form": "added, 0.3 Å beyond the outermost plane of the face of Si3N4", "r²SCAN": {"guest_to_neighbours_A": {"N": [2.07, 2.2], "Si": [2.39, 2.59]}, "largest_move_of_the_host_A": 0.42, "guest_Bader_charge_e": 0.58, "guest_Hirshfeld_moment_muB": 2.16, "change_in_work_function_eV": -0.17, "segregation_energy_eV": 1.73}, "PBEsol": {"guest_Hirshfeld_moment_muB": 1.78}, "RPBE": {"guest_Hirshfeld_moment_muB": 1.92}, "change_in_work_of_separation_eV_per_guest": {"r²SCAN": 1.99, "PBEsol": 2.41, "RPBE": 2.25}}, "notes_on_the_results": {"doubts": ["So its faces are metastable, and the value of a guest that disturbs them is unsure by up to about 0.8 eV.", "The bare Si3N4 is rough and soft. "]}}, "structure": {"about": "The lowest form at the interface, relaxed in r²SCAN, in Å, from the guest outwards. The interface is normal to z.", "cell": [[13.593, 0.0, 0.0], [-6.797, 11.772, 0.0], [-0.662, -0.207, 22.904]], "atoms": "Ru 0.00 0.00 0.00; N 0.55 -0.80 1.83; Ir 1.36 -2.16 0.24; Ir -1.37 0.75 -2.07; Ir 1.38 0.75 -2.07; Ir -0.01 -1.59 -2.10; Ir -2.63 0.02 0.25; Ir 1.43 2.24 0.16; Si 1.45 0.75 2.11; Ir -1.36 2.31 0.06; Ir -1.36 -2.36 0.06; Si -1.13 -1.32 2.15; Ir 2.96 -0.03 0.18; N -2.05 0.13 2.25; Ir 0.00 3.10 -2.08; Ir 2.75 -1.59 -2.00; Ir -2.74 -1.60 -2.04; N 3.07 0.23 2.26; N 0.94 1.52 3.59; Si -2.29 1.19 3.56; N -1.48 -2.19 3.61; Ir 0.02 4.51 0.22; Ir 1.37 -0.83 -4.24; Si 2.16 -3.44 2.02; Ir 0.01 1.52 -4.28; Ir -1.36 -0.83 -4.27; Ir -4.02 2.23 0.17; Ir -4.08 0.72 -2.00; Ir 1.38 -3.92 -2.01; Ir -2.71 3.12 -2.07; Ir 2.74 3.09 -2.08; Ir 0.03 -4.64 0.29; Ir 4.11 0.76 -2.06; Ir -1.34 -3.98 -2.03; Ir -4.03 -2.39 0.24; Si 0.15 3.08 3.62; Ir 4.14 2.33 0.16; N -1.56 2.81 3.51; N 0.65 -4.17 2.23; Ir 4.16 -2.42 0.16; N 0.48 4.32 2.39; N 0.79 -1.10 4.87; Si 1.48 0.55 4.98; Si -0.99 -1.28 5.01; Ir -2.73 1.53 -4.27; Ir 2.75 1.52 -4.29; N 2.90 -2.81 3.47; N -1.75 0.34 5.02; Ir 0.01 -3.19 -4.27; Ir 2.74 4.64 0.12; Ir -2.84 4.61 0.32; N -3.54 -3.55 2.10; Ir -2.76 -4.70 0.26; Ir 2.75 -4.74 0.14; Si 4.21 0.32 3.53; Ir -5.50 -0.11 0.22; Ir 5.51 -0.03 0.08; Si -4.94 1.49 2.25; Si -2.54 -3.57 3.55; N -3.99 1.52 3.70; Si 1.82 -2.59 4.91; Ir 1.36 3.86 -4.29; Ir -1.39 5.45 -1.90; Ir -1.35 3.89 -4.29; Ir -4.08 -0.84 -4.25; Ir 1.36 5.42 -2.07; Ir 2.73 -3.17 -4.26; Ir 4.09 -0.83 -4.27; Ir -2.70 -3.19 -4.27; N 3.24 0.34 5.01; Ir -5.43 -1.65 -1.93; Si 2.01 5.22 2.22; Ir -4.07 -3.97 -2.03; Ir 5.46 -1.62 -2.08; Ir 4.09 -3.97 -2.08; N -3.62 4.33 2.28; Si 0.15 -4.92 3.64; Si -2.61 4.24 3.63; N -5.79 0.01 2.26; Si -0.54 5.82 2.26; N -1.58 -5.02 3.60; Si 4.68 -2.68 3.42; N 5.26 -3.18 1.73; N 0.73 3.89 5.07; N 5.33 -1.05 3.46; N 0.75 -4.00 5.01; Ir 0.07 -0.08 -6.50; N 5.19 1.78 3.63; Ir -5.40 3.12 -2.09; N 0.99 1.41 6.44; N -1.53 5.66 3.67; Si -2.24 1.22 6.46; N -1.51 -2.12 6.45; Ir -1.36 2.29 -6.43; N 2.85 5.21 3.70; Ir -2.72 -0.06 -6.45; Ir 1.36 2.29 -6.50; Ir 2.71 -0.08 -6.50; Ir 1.39 -2.36 -6.50; Ir -4.04 3.87 -4.29; Ir -1.32 -2.43 -6.50; Ir -5.43 1.50 -4.28; Ir 4.09 3.89 -4.27; Ir -6.75 0.76 -2.03; Ir 5.47 1.55 -4.24; N -3.55 -3.55 5.01; Ir -6.70 2.38 0.17; Ir 1.39 -5.53 -4.25; Ir -4.06 5.46 -2.09; N -6.16 2.78 2.26; Ir -1.36 -5.55 -4.29; Si 0.24 3.02 6.49; Ir 5.35 -4.83 0.43; N -1.52 2.85 6.47; Ir 6.80 -2.47 0.42; Ir -5.47 4.79 0.01; Si -5.02 1.41 5.08; Si -5.34 4.43 2.26; N 2.80 -2.56 6.37; N -3.58 4.29 5.08; Si 1.79 5.30 5.08; Ir 5.45 -3.18 -4.27; Si 4.23 0.35 6.45; N -4.01 1.39 6.51; Si -2.56 -3.56 6.46; N -6.03 -0.05 5.03; N 5.13 -3.55 4.93; N 0.75 -1.08 7.84; Ir -4.06 2.30 -6.46; Ir -0.02 4.66 -6.47; Ir -4.04 -2.40 -6.45; Si 7.11 -0.87 3.54; Ir 4.11 2.32 -6.47; Ir 0.04 -4.79 -6.43; Si 1.47 0.55 7.88; Si -1.02 -1.26 7.89; Ir 4.11 -2.38 -6.50; Si 0.25 -4.82 6.47; Ir 6.83 -0.84 -4.25; N -1.76 0.36 7.90; Ir 4.12 -5.53 -4.25; Ir 6.79 -3.98 -2.05; Si -2.56 4.29 6.49; Si 4.57 -2.70 6.39; N -1.52 -5.01 6.48; N 5.28 -1.08 6.43; N -6.07 2.82 5.06; Ir 2.74 4.63 -6.46; Si 1.80 -2.51 7.84; Ir 5.48 -0.02 -6.42; Ir 2.75 -4.77 -6.46; Ir -2.68 -4.79 -6.48; Ir -2.72 4.65 -6.61; N 3.24 0.37 7.89; Ir -5.41 -0.03 -6.61; N 5.26 1.80 6.50; Si -5.35 4.43 5.10; Ir -1.31 0.68 -8.56; Si -7.98 2.67 2.21; N -5.88 5.27 3.69; N -1.54 5.75 6.48; N 2.78 5.31 6.51; N 0.76 -3.96 7.89; N 0.76 3.89 7.93; Ir -6.78 3.90 -4.26; Ir -8.12 3.12 -2.03; Ir 1.39 0.73 -8.81; N 7.80 -2.50 3.62; Ir 0.01 -1.64 -8.81; Ir -6.84 5.50 -2.04; Si 8.29 -3.34 2.19; Ir -0.09 3.10 -8.66; Ir -2.69 -1.68 -8.67; Si 5.79 -5.19 5.04; N -3.56 -3.53 7.91; Ir 2.76 -1.64 -8.82; Ir 8.09 -4.84 0.08; Ir -8.17 4.77 0.27; N 0.97 1.42 9.32; Si -5.01 1.41 7.94; Ir 4.06 0.73 -8.57; Ir 1.42 -3.94 -8.57; N 7.81 -5.03 2.22; Ir 2.70 3.09 -8.67; Si 7.05 -0.90 6.45; Ir -5.41 4.66 -6.45; Ir -6.77 2.31 -6.44; Si -2.26 1.25 9.33; Ir -1.30 -4.11 -8.67; N -1.53 -2.11 9.33; Ir -3.96 0.73 -8.81; Si -7.84 2.64 5.06; Ir 5.44 -4.74 -6.47; N -3.56 4.31 7.92; N -8.38 4.32 2.28; Ir 6.84 -2.37 -6.48; Ir 6.80 -5.54 -4.24; Ir 8.18 -3.19 -4.22; Si 1.79 5.35 7.95; Ir -2.83 3.14 -8.88; Si 0.26 3.05 9.37; N -1.52 2.87 9.39; N -6.04 -0.04 7.90; N 5.04 -3.56 7.87; N 2.78 -2.51 9.29; N -5.83 5.33 6.52; Si 4.23 0.38 9.32; Ir 1.37 5.45 -8.59; Si 8.28 -3.39 5.05; N -4.03 1.41 9.39; Ir -4.06 -4.02 -8.59; Si -2.58 -3.53 9.36; Ir -5.32 -1.72 -8.72; N 7.56 -5.02 5.00; Ir 4.14 -3.96 -8.68; N -6.06 2.85 7.97; Ir -1.30 5.54 -8.73; Ir 5.56 -1.54 -8.68; N 7.78 -2.52 6.48; Si 0.24 -4.81 9.33; Si -5.33 4.47 7.96; Si -2.57 4.31 9.35; Ir -5.40 3.07 -8.61; Si 4.54 -2.70 9.31; N -1.54 -4.98 9.39; N 0.74 -1.06 10.71; N 5.27 -1.07 9.37; N -8.53 4.26 5.08; Si 1.46 0.51 10.75; Si -0.99 -1.21 10.75; N -1.76 0.35 10.72; Si -1.53 1.36 -10.72; N 5.26 1.83 9.39; N -0.74 -1.85 -10.74; N 1.60 1.50 -10.74; Si -9.00 5.14 3.63; N -1.53 5.74 9.36; Si 5.77 -5.18 7.93; Ir -6.64 0.81 -8.86; Ir -9.48 5.48 -1.99; Si 1.74 -2.47 10.73; Ir -4.10 5.50 -8.79; N 2.78 5.36 9.38; N 3.20 0.40 10.71; N -0.69 2.97 -10.77; Si 1.11 3.15 -10.71; N -3.27 1.66 -10.65; Si -1.93 -3.09 -10.72; N 0.77 -3.91 10.72; Ir 8.18 -4.76 -6.42; Ir -8.11 4.64 -6.60; Si -6.56 -0.88 9.34; Si -7.82 2.66 7.94; N 3.34 -2.22 -10.75; N 0.85 3.90 10.81; Si 0.94 -4.48 -10.72; Ir 6.86 -3.98 -8.61; N -0.87 -4.56 -10.78; Si 4.77 0.59 -10.72; Si -1.90 4.32 -10.77; Ir 9.53 -5.55 -4.24; N -3.62 -3.42 10.80; Si 8.26 -3.37 7.93; N 7.54 -4.99 7.95; Si -5.02 1.47 10.86; N -3.63 4.23 10.76; Si 5.02 -2.58 -10.75; N 5.75 -0.94 -10.79; Si -9.04 5.14 6.49; N -0.96 5.74 -10.80; N -5.82 5.35 9.39; Si 1.83 5.39 10.89; N 5.89 1.95 -10.65; Ir -6.75 5.28 -8.87; Ir -8.16 2.99 -8.78; N -6.11 0.08 10.75; Si -6.07 -0.57 -10.78; N 4.97 -3.62 10.77; N 7.75 -2.50 9.36; N -8.56 4.28 7.93; N 3.67 5.60 -10.78; N -6.07 2.87 10.97; Si -5.37 4.48 10.86; N -5.24 5.63 -10.65; Si 5.76 -5.22 10.86; Si -7.81 2.67 10.86; N 8.27 -2.10 -10.79; Si -9.05 5.16 9.35; Si 8.20 -3.32 10.87; Ir -9.60 5.40 -8.72; N 7.53 -4.98 10.94; N -8.46 4.31 10.76; Si -8.23 5.49 -10.77"}, "run_times": ["relaxations with the learned potential PET-MAD, which propose the guest's sites, 3 runs (108 to 293 atoms): 188 to 509 s each on 16 vCPUs (AMD EPYC, AMD EPYC 9755).", "r²SCAN relaxation, 4 runs (108 to 109 atoms): 135 to 591 s each on 8 vCPUs (AMD EPYC).", "r²SCAN single point, with a search for lower electronic states, in the DFT code (108 atoms): 302 s on 16 vCPUs (AMD EPYC).", "r²SCAN single point, with a search for lower electronic states, in the DFT code, 3 runs (108 to 293 atoms): 52 to 166 s each on one H200.", "PBEsol stresses of the perfect crystal, for its lattice, in the DFT code (1 atoms): 5 s on 16 vCPUs (AMD EPYC).", "PBEsol single point, with a search for lower electronic states, in the DFT code (108 atoms): 148 s on 16 vCPUs (Intel Xeon).", "PBEsol single point, with a search for lower electronic states, in the DFT code, 3 runs (108 to 293 atoms): 21 to 77 s each on one H200.", "RPBE stresses of the perfect crystal, for its lattice, in the DFT code (1 atoms): 5 s on 16 vCPUs (AMD EPYC).", "RPBE single point, with a search for lower electronic states, in the DFT code (108 atoms): 572 s on 16 vCPUs (Intel Xeon).", "RPBE single point, with a search for lower electronic states, in the DFT code, 3 runs (108 to 293 atoms): 22 to 73 s each on one H200.", "r²SCAN relaxation, 2 runs (293 atoms): 17 to 26 s each on one H200.", "r²SCAN relaxation, 17 runs (293 atoms): 381 to 1,357 s each on 16 vCPUs (AMD EPYC, Intel Xeon, Intel Xeon 6975P-C).", "r²SCAN relaxation, 8 runs (293 to 294 atoms): 17 to 87 s each on one H100.", "r²SCAN single point, with a search for lower electronic states, in the DFT code, 5 runs (293 to 294 atoms): 106 to 308 s each on one H100.", "r²SCAN single point, with a search for lower electronic states, in the DFT code, 7 runs (293 atoms): 1,495 to 2,888 s each on 32 vCPUs (AMD EPYC, Intel Xeon).", "PBEsol single point, with a search for lower electronic states, in the DFT code, 4 runs (293 to 294 atoms): 49 to 81 s each on one H100.", "RPBE single point, with a search for lower electronic states, in the DFT code, 4 runs (293 to 294 atoms): 47 to 92 s each on one H100."]}